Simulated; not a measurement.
{"formula": "MgSO4·4H2O", "space_group": "P2_1/c", "property": "Bader charges", "method": {"name": "r²SCAN+rVV10, with Bader's analysis of the density", "program": "our DFT code", "known_error": "In our tests on over 100 crystals, our DFT code's and VASP's mean charges of an element differed by 0.01 e in the median, and by about 0.3 e at most, in perchlorates, where our DFT code's match a calculation with all the electrons."}, "notes": ["Sites are numbered by element in the order of the structure's list, and are given only where an element's atoms differ by 0.05 e or more.", "A Bader charge is not an oxidation state: in a salt it's usually smaller, and in an alloy it also counts how the atoms share the space.", "Our own script averages the atoms' charges, and gives any maximum of the density on a bond between two like atoms of a non-metal or metalloid to those atoms.", "The remaining notes are on the crystal's structure and ground state.", "In a crystal of molecules, the gap in r²SCAN+rVV10 was typically 35 to 45% narrower than by G₀W₀ in our tests."], "values": {"mean_charges_e": {"Mg": 1.78, "H": 0.64, "S": 4.08, "O": -1.37}, "charges_of_unlike_sites_e": {"O1": -1.3, "O2": -1.31, "O3": -1.46, "O4": -1.46, "O5": -1.43, "O6": -1.27, "O7": -1.42, "O8": -1.3}, "mean_basin_volumes_Å3": {"Mg": 4.6, "H": 1.8, "S": 3.4, "O": 16.2}}, "structure": {"cell": {"a": 5.794, "b": 13.444, "c": 9.681, "beta": 126.13}, "sites": [["Mg", "4e", 0.151, 0.1038, 0.2228], ["H", "4e", 0.0428, 0.7362, 0.7199], ["H", "4e", 0.1076, 0.0872, 0.483], ["H", "4e", 0.1359, 0.5223, 0.1701], ["H", "4e", 0.1418, 0.1911, 0.7247], ["H", "4e", 0.3362, 0.6839, 0.0401], ["H", "4e", 0.3803, 0.094, 0.0439], ["H", "4e", 0.3597, 0.5958, 0.942], ["H", "4e", 0.4698, 0.1914, 0.1529], ["S", "4e", 0.3714, 0.6076, 0.6738], ["O", "4e", -0.0067, 0.0783, 0.3594], ["O", "4e", 0.0373, 0.2494, 0.2174], ["O", "4e", 0.2399, 0.5471, 0.7391], ["O", "4e", 0.2572, 0.5757, 0.4981], ["O", "4e", 0.3132, 0.7135, 0.6795], ["O", "4e", 0.3172, 0.1424, 0.0891], ["O", "4e", 0.3135, 0.0907, 0.715], ["O", "4e", 0.4437, 0.6243, 0.055]], "relaxed_in": "r²SCAN+rVV10", "starting_structure": "a measured one from the Crystallography Open Database"}, "ground_state": {"method": "r²SCAN+rVV10", "program": "our DFT code", "energy_above_hull_meV_per_atom": 1, "magnetic_order": "none"}, "run_times": {"this_property": ["Our DFT code, r²SCAN+rVV10 single point with Bader charges (72 atoms, 80 k-points): 59 s on 16 vCPUs (Intel Xeon)."]}}